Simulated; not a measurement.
{"formula": "Sc5Co2In4", "space_group": "Pbam", "property": "magnetic moments under pressure", "method": {"name": "r²SCAN, from cells of slightly less and more volume with the shape and atoms relaxed, at 0 K", "program": "dft", "known_error": "In our tests of r²SCAN on three strongly magnetic metals, the net moment's fall with pressure was within 12% of the measured one in two of them, but three times too small in YFe₂, and in 29 crystals whose d ln m/d ln V was 1 or more, another meta-GGA found no magnetic order in half, and typically differed by a factor of two in the rest."}, "notes": ["The remaining notes are on the crystal's structure and ground state.", "r²SCAN puts the magnetic metals Cr, Fe and Co too low in energy beside many of their compounds, so one that has been made can seem unstable, most of all where that element is among its competing phases.", "r²SCAN can give a metal moments that are too large, or that the real one lacks, and can choose the wrong order."], "structure": {"cell": {"a": 7.586, "b": 17.343, "c": 3.301}, "sites": [["Sc", "2a", 0, 0, 0], ["Sc", "4g", 0.1254, 0.4119, 0], ["Sc", "4g", 0.244, 0.7216, 0], ["Co", "4h", 0.0371, 0.306, 0.5], ["In", "4h", 0.0677, 0.8475, 0.5], ["In", "4h", 0.2007, 0.5691, 0.5]], "relaxed_in": "r²SCAN", "starting_structure": "a calculated one from the Materials Project"}, "values": {"log_moment_slope_with_log_volume": 2.0, "hydrostatic_bulk_modulus_GPa": 82.1}, "ground_state": {"method": "r²SCAN", "program": "dft", "energy_above_hull_meV_per_atom": 2, "magnetic_order": "antiferromagnetic"}, "notes_on_the_results": {"notes": ["With 2% less and more volume (steps of 0.02 in ln V), and the shape and atoms relaxed, in the same magnetic order, the pressure changes by +1.72 and −1.57 GPa, which is a bulk modulus of 82.1 GPa. Each 1% of volume changes a by 0.33%, b by 0.31% and c by 0.37%.", "The integral of the spin density's size, which is 0.36 μB per atom, changes by −4.04% when squeezed and by +3.96% when stretched, so d ln m/d ln V is 2.00."]}, "run_times": {"this_property": ["r²SCAN relaxation in a fixed cell, 6 runs (22 atoms, 220 k-points, spin-polarised): from 1.8 min (1 step) to 3.2 min (4 steps) on 16 vCPUs (AMD EPYC), summing to 15 min."]}}